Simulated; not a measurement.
{"formula": "TlAgZrF6", "space_group": "P312", "property": "band gap", "method": {"name": "HSE06, without phonons or spin–orbit coupling, but for the values that name the coupling", "program": "dft", "known_error": "In our tests on ten halides of Tl or Pb, HSE06 without spin–orbit coupling missed the measured gap by 0.3 eV on average, either way."}, "notes": ["HSE06's band edges were sought on its k-mesh, at points where the ground state's bands lie at or near their edges, and where its own levels pointed to a narrower gap. So a place that symmetry doesn't fix is usually taken from those bands, and is only rough.", "The change that spin–orbit coupling makes to the gap is from HSE06 made self-consistent with it.", "In our tests on five halides of Tl or Pb, HSE06's gap with the coupling was 0.4 to 1.0 eV narrower than the measured one.", "Coordinates of k are in the reciprocal axes of the conventional cell."], "values": {"band_gap_eV": 5.38, "gap_type": "indirect", "valence_top_at": "near k = (0.67, −0.33, 0.25)", "conduction_bottom_at": "A", "least_direct_gap_eV": 5.5, "least_direct_gap_at": "A", "band_gap_with_spin_orbit_eV": 5.21, "least_direct_gap_with_spin_orbit_eV": 5.3}, "structure": {"cell": {"a": 6.137, "c": 5.402}, "sites": [["Tl", "1a", 0, 0, 0], ["Ag", "1d", "1/3", "2/3", 0.5], ["Zr", "1f", "2/3", "1/3", 0.5], ["F", "6l", 0.4016, 0.0535, 0.7095]], "relaxed_in": "r²SCAN", "starting_structure": "a calculated one from the Alexandria database"}, "ground_state": {"method": "r²SCAN", "program": "dft", "energy_above_hull_meV_per_atom": 59, "band_gap_eV": 3.96, "band_gap_with_spin_orbit_eV": 3.77, "magnetic_order": "none"}, "notes_on_the_results": {"notes": ["The remaining notes are on the crystal's structure and ground state.", "The crystal's relaxation began in space group C2 with 9 atoms in the primitive cell, and ended within 0.03 Å of the higher symmetry of space group P312."]}, "run_times": {"this_property": ["HSE06 single point with band energies, 2 runs (9 atoms): 12 s (3×3×3 k-mesh, bands at 3 k-points) and 17 s (36 k-points, bands at 6 k-points) on 16 vCPUs (Intel Xeon).", "HSE06+SOC single point with band energies (9 atoms, 3×3×3 k-mesh, bands at 3 k-points): 3.5 min on 16 vCPUs (Intel Xeon).", "Together these used 63 vCPU-minutes."]}}